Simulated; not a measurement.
{"step": "PtCl2(CO)2* → PtCl(CO)2* + Cl*", "covered_by": "Si*, 25 in the cell, or 15.8 a nm²", "face": "PtSi(011)", "about": "Part of a network of reactions for the thermal atomic layer deposition of PtSi on itself. The slab was cut from the crystal at rev-vdW-DF2's lattice (a = 5.657, b = 3.626, c = 5.967 Å), and is 8.2 Å thick, with its lowest 50% of atoms held and Si outermost. In rev-vdW-DF2 it had the lowest surface energy of 37 endings of 9 low-index faces that aren't polar, each in its smallest cell, at chemical potentials midway between those of the film's equilibria with its two neighbouring solids. In rev-vdW-DF2's tests of this slab with Cl, CO and an adatom, a finer k-mesh than the energies' moved an energy of adsorption by up to 0.02 eV (1.4%), and more held layers by 0.11 eV (9.7%), where the percentages are of those energies' mean size.", "method": "Plane-wave PAW DFT in our DFT code. rev-vdW-DF2 made the structures and vibrations, from starts that learned potentials proposed, and r²SCAN+rVV10, optB88-vdW and RPBE are single points on those structures. optB88-vdW is close kin to rev-vdW-DF2, so their agreement shows little. RPBE has no dispersion, so it binds large fragments too weakly, to the slab and to each other. A star marks what is adsorbed. Energies are electronic, with no zero-point energy unless they say so. PET-MAD ran with D3 dispersion. The slab is Pt48Si48, with its lowest 48 atoms held, in a cell of 1.58 nm² by 27.5 Å, with a dipole correction. Its k-mesh is 2×2 shifted for structures and 2×2 shifted for energies, which are extrapolated from a Gaussian smearing of 0.2 eV. Each energy had a search for lower electronic states. rev-vdW-DF2's also tested for a magnet, and the other methods have spin only where it found one. In a bond or a structure the slab's atoms are marked (s) and the layer's (l), and z is from the slab's highest atom under the layer alone. Atoms count as bonded within 1.22 times the sum of their covalent radii plus 0.1 Å, and hollows of different stacking aren't told apart. Wavenumbers are with the slab held still, so by the reduced mass the stretch of a bond to one of its atoms is too low, by up to about half where that atom is much the lighter. The layer is held still too, so the stretch of a heavy atom's bond to one of its light atoms can be several times too low. The layer serves as the surface. Its atoms stay near their places in the lowest arrangement found in which all touch the slab, and none of the slab's moves by over about 1.8 Å. Each energy is taken against that layer alone. Whatever the equation names is added to the whole layer. Whether such a layer would form, or last at a process's temperature, isn't tested here. Each reactant and product is at its lowest found, in a cell of its own with the whole layer.", "the_layer_alone_in_rev-vdW-DF2": {"copies_by_their_bonds": {"Si to 1 Pt and 1 Si": 13, "Si to 1 Si": 7, "Si to 1 Pt and 2 Si": 2, "Si to 2 Pt and 1 Si": 2, "no bond to the slab": 1}, "contacts_of_bonding_length_between_copies": {"Si–Si": 39}, "it_rebuilds_the_face": "It moves atoms of the slab by up to about 0.8 Å."}, "search": "The learned potential PET-MAD began 18 scans and 40 guesses with the bonds half made, and refined the lowest. DFT tried 3 of its lowest paths, and a lower one may exist. Moves between sites are taken to be faster than the step.", "known_errors": ["Against 15 barriers of small molecules on Ru, Rh, Ir and NiAl, derived from measurements (three are those of functionals that match molecular beams, one of them RPBE), the mean absolute error was 0.41 eV (46% of the mean size) in rev-vdW-DF2, 0.50 (55%) in r²SCAN+rVV10, 0.35 (39%) in optB88-vdW and 0.16 (18%) in RPBE. On average rev-vdW-DF2 put the 7 from the gas 0.56 eV (77%) too low, the 5 splittings on the surface 0.29 eV (31%) too low and the 3 recombinations 0.28 eV (22%) too high. In rev-vdW-DF2, 29 differences between them of over 0.2 eV (0.87 on average) were 58% off, and 86% had the right sign. So rev-vdW-DF2 missed our pass mark (0.2 eV and 25%, with differences under 50% off and 85% right in sign). RPBE met it. Trends between faces are barely tested. No measured case had a halogen, a precursor or a large ligand, or was on Mo or a silicide.", "In all 26 whole reactions that were checked against tabulated enthalpies (of metal halides, carbonyls and RuO₄), all four methods put the way from the gaseous precursor to the film too far uphill, by a mean 1.6 to 1.9 eV a molecule (47% to 57% of the mean size). Their spread doesn't show this error, and how it's shared among the steps is unknown.", "That check is of clean faces. Among spectators only two values were checked, water's binding among O on Ru and CO's barrier to burning among O on Rh (with 0.44 of a layer, against the measured 0.5), and the mean absolute error was 0.18 eV (20% of the mean size) in rev-vdW-DF2, 0.33 (37%) in r²SCAN+rVV10, 0.18 (21%) in optB88-vdW and 0.27 (30%) in RPBE. These are too few for a pass.", "A lower arrangement may exist. A fragment that is no step's reactant has seldom had such a start.", "Of 161 random states and tops on covered faces, a search twice as long from another seed found one lower by over 0.1 eV for 29 (18%), by 1.12 eV at most, and only a higher one for 25. It found one for 1 of the 2 that had none.", "In 14 random cases with no spin in the narrower cells, VASP's r²SCAN+rVV10 gave the saddles' heights over their two ends within 0.008 eV of this program's on average (1.0% of their mean size), and 0.04 eV at worst."], "outcome": "The top is a saddle that was converged on DFT's forces, with a negative curvature along its mode. DFT relaxations from its two sides gave the structures before and after it. Those could stop at 0.05 eV/Å, so either may be a shelf and no true minimum. The saddle's mode hardly changes the reacting Pt–Cl distance, so it's mainly another motion, such as a turn, a slide or an approach to the slab.", "top_above_the_reactants_eV": {"covered": {"rev-vdW-DF2": 0.39, "r²SCAN+rVV10": 0.34, "optB88-vdW": 0.36, "RPBE": 0.3, "range": "0.09 eV, 26% of their mean size (0.05 eV without RPBE)"}}, "top_above_the_free_molecule_eV": {"covered": {"rev-vdW-DF2": -1.1, "r²SCAN+rVV10": -1.04, "optB88-vdW": -1.33, "RPBE": 0.25, "range": "1.58 eV, 170% of their mean size (0.29 eV without RPBE)", "signs": "differ, but only by RPBE's"}}, "rates": {"about": "By transition-state theory, at kT/h over the highest in free energy of the top and the two sides, with no tunnelling, diffusion or count of equivalent paths. Where two fragments meet, a constant is per site, and is to be multiplied by both coverages. The adsorbate's atoms vibrate harmonically on a rigid slab, with imaginary modes and those under 50 cm⁻¹ raised to that, which understates the entropy of what is loosely bound. They leave out the layer's own vibrations and the entropy of its arrangements. The products apart have no energy here, so no rise to them is counted.", "°C": [200, 300, 400], "forward": {"rev-vdW-DF2_zero_point_change_to_the_top_eV": -0.03, "rev-vdW-DF2_prefactor_over_the_top_at_300_°C_per_s": "3.1e+13", "log10_rate_constant_per_s": {"rev-vdW-DF2": [9.5, 10.3, 10.8], "r²SCAN+rVV10": [10.1, 10.7, 11.2], "optB88-vdW": [9.9, 10.5, 11.0], "RPBE": [10.6, 11.1, 11.5], "range": [1.1, 0.8, 0.7], "range_without_RPBE": [0.6, 0.4, 0.4]}}, "from_the_gas": {"about": "Of an ideal gas that is trapped at every collision, and then either leaves or takes this step, on 15 sites a nm².", "collisions_per_site_and_s_at_10_Pa": [4500.0, 4100.0, 3800.0], "log10_chance_per_collision": {"rev-vdW-DF2": [0.0, 0.0, 0.0], "r²SCAN+rVV10": [0.0, 0.0, 0.0], "optB88-vdW": [0.0, 0.0, 0.0], "RPBE": [-7.6, -7.0, -6.6], "range": [7.6, 7.0, 6.6], "range_without_RPBE": [0.0, 0.0, 0.0]}}}, "in_rev-vdW-DF2": {"apart": {"PtCl2(CO)2*": "Pt to 2 Si; C to 1 Si (×2); Cl to 1 Si (×2)", "Cl*": "Cl to 1 Si"}, "along_the_path": {"before": {"eV_against_the_top_on_the_structures_mesh": -0.03, "parting_Pt1–Cl7_Å": 2.37, "bonded": "Pt to 1 Si; C to 1 Si"}, "top": {"eV_against_the_top_on_the_structures_mesh": 0.0, "parting_Pt1–Cl7_Å": 2.39, "bonded": "Pt to 1 Si; C to 1 Si"}, "after": {"eV_against_the_top_on_the_structures_mesh": -1.12, "parting_Pt1–Cl7_Å": 3.54, "bonded": "Pt to 1 Si; C to 1 Si; Cl to 1 Si"}}, "at_the_top": {"bonds_to_the_slab_Å": {"Pt1–Si(l)": [2.45], "C2–Si(l)": [1.99]}, "own_bonds_Å": {"Pt1–C2": 2.06, "C2–O3": 1.2, "Pt1–C4": 1.99, "C4–O5": 1.14, "Pt1–Cl6": 2.37, "Pt1–Cl7": 2.39}, "bader_charge_e": -1.34, "bader_charges_e": {"Pt1": 0.32, "C2": 0.34, "O3": -1.07, "C4": 1.07, "O5": -1.08, "Cl6": -0.44, "Cl7": -0.47}, "work_function_eV": {"the_layer_alone": 4.58, "with_it": 4.97}, "wavenumbers_cm-1": "20 34 42 48 52 66 88 98 116 128 247 253 257 291 335 356 399 504 654 1660 2064", "structure_Å": "Pt1 0.00 0.00 4.49; C2 1.87 0.13 3.63; O3 2.88 -0.23 4.17; C4 -1.74 -0.13 5.46; O5 -2.71 -0.27 6.04; Cl6 0.41 -2.32 4.80; Cl7 -0.01 2.39 4.42; Si(l) -0.92 -0.62 2.31; Si(l) 1.95 1.03 1.86"}}, "notes": ["On the clean face's lowest proposed path DFT found no saddle, as it only falls towards the products, so there is no top to compare."], "doubts": ["Some of these results are doubtful; see the notes after them."], "notes_on_the_results": {"doubts": ["PtCl2(CO)2* moves an atom of the slab or the layer by 1.01 Å, so it doesn't simply lie on the face as that was cut.", "In rev-vdW-DF2 3 of 5 starts of PtCl2(CO)2* didn't stay as they were. The lowest of those became Pt(CO)2* + 2 Cl*, 1.56 eV below the given state, which may be short-lived.", "PtCl2(CO)2* on the clean face has a pose 0.34 eV lower in rev-vdW-DF2 that counts as broken, though its Pt–Cl distance is only 2.81 Å, so its energy depends on where a bond is taken to end.", "In rev-vdW-DF2 4 of 5 starts of PtCl2(CO)2* on the clean face didn't stay as they were. The lowest of those became Pt(CO)2* + 2 Cl*, 2.18 eV below the given state, which may be short-lived.", "On PET-MAD 97 of 112 starts of PtCl2(CO)2* on the clean face broke up, so it may split as it lands. Its state is only the lowest that stayed whole.", "Cl* moves distant atoms of the slab or the layer by up to 0.86 Å, so its energy may include a change of the face itself.", "On a rigid slab the saddle has no imaginary mode, so its lowest one is left out of the rates."]}, "run_times": ["a search for a fragment's layers with the learned potential PET-MAD (124 atoms): 2,722 s on 16 vCPUs (AMD EPYC).", "anneals by molecular dynamics, and relaxations with a learned potential, and not DFT (121 atoms): 119 s on one shared H100.", "relaxations with a learned potential, and not DFT (121 atoms): 1 s on one shared H100.", "rev-vdW-DF2 relaxation of a slab in our DFT code, 5 runs (121 atoms): 130 to 180 s each on 16 vCPUs (AMD EPYC).", "rev-vdW-DF2 single point on a slab in our DFT code, with a search for lower electronic states, 4 runs (121 to 128 atoms): 43 to 455 s each on 16 vCPUs (AMD EPYC, Intel Xeon).", "a search for a fragment's poses with the learned potential PET-MAD (128 atoms): 1,804 s on 16 vCPUs (AMD EPYC).", "a search for a step's saddles with the learned potential PET-MAD (128 atoms): 1,322 s on 16 vCPUs (Intel Xeon).", "rev-vdW-DF2 search for a saddle and its ends in our DFT code, with the learned potential PET-MAD choosing the steps (128 atoms): 1,662 s on 16 vCPUs (Intel Xeon).", "r²SCAN+rVV10 single point on a slab in our DFT code, with a search for lower electronic states, 2 runs (121 to 128 atoms): 353 to 398 s each on 16 vCPUs (Intel Xeon).", "optB88-vdW single point on a slab in our DFT code, with a search for lower electronic states, 2 runs (121 to 128 atoms): 41 to 154 s each on 16 vCPUs (AMD EPYC, Intel Xeon).", "RPBE single point on a slab in our DFT code, with a search for lower electronic states, 2 runs (121 to 128 atoms): 55 to 62 s each on 16 vCPUs (AMD EPYC, Intel Xeon).", "rev-vdW-DF2 force constants of an adsorbate by finite differences in our DFT code, 2 runs (128 atoms): 504 to 1,022 s each on 16 vCPUs (AMD EPYC, Intel Xeon)."]}